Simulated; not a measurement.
{"material": "amorphous SiO₂/largely crystalline HfO₂ with an oxide layer of 50% Al and 50% Ti, at 3.6×10¹⁴ cations/cm²", "family": "thinner and thicker dipole layers between amorphous silica and largely crystalline hafnia", "design": {"dopant": "Al", "codopant": "Ti", "share": 50, "cations": 4}, "added_cations_1e14_per_cm2": {"Al": 1.81, "Ti": 1.81}, "method": "Learned potentials made this structure. NEP89 quenched the two films, and PET-MAD relaxed them, and then, with every mass set to 25 u, melted the middle of the stack at 5000 K, held it at 3200 K for 4.5 ps, cooled it to 1400 K in 9 ps and then to 100 K, and relaxed it. r²SCAN at 500 eV (PAW, Γ point, dipole correction) then relaxed it for up to 12 steps, towards 0.12 eV/Å. Atoms tagged 0 stayed where the potentials put them, and those tagged 2 moved as one body. The undoped stacks' and crystalline oxides' values were calculated beforehand in the DFT code, with the same PAW files. A threshold shift is the vacuum step of a blank, which is the same stack with a layer of HfO₂, less this stack's. The blank's layer has as many cations as this one. What HSE06 adds to the blank is taken from a blank with eight. No cell was tested for whether bonds still join the silica to the hafnia.", "check_against_measurements": "At this dose the method failed its check. With La, Al and Y, mean shifts from the blank were 0.165 V off, where predicting no shift gives 0.166, though the three came out in the measured order. From the stack with no layer, which wasn't the check's zero, they were 0.05 V off. The measured values were interpolated or scaled from other doses, and the other elements and quantities are unchecked at this one. Measured with Al alone, in other stacks: +40 mV for each 10¹⁴/cm² (Suarez-Segovia et al., IEEE Electron Device Letters), and +0.12 V for 0.56 nm of its oxide (Zheng et al., IEEE Transactions on Electron Devices, 2022). Measured with Ti alone, in other stacks: about +0.25 V for 1 nm of its oxide (Maeng et al., Applied Physics Letters 96, 082905, 2010).", "limits": "There is no silicon channel, gate metal or fixed charge, and the layer was put at the interface by hand. The potentials have no explicit long-range electrostatics. PET-MAD's energies favour large dipoles more than r²SCAN's do, so it probably exaggerates differences between layers. The slab's free faces can set its gap. The melt's height is fixed by an assumed volume for each oxide, which the added thickness mostly repeats.", "note": "This is one small glass. Its step scatters from glass to glass by 0.6 to 1.2 V, depending on the layer, so only the mean of many is a prediction. A state's shares are as the DFT code divides it among the atoms, and another division would give other shares.", "zero_of_the_shifts": "The blank only adds HfO₂ to HfO₂, which should shift nothing, yet its vacuum step lies 0.21 ± 0.05 V from that of the stack with no layer, for an unknown cause. So the zero of these shifts is unsure by about that much, and those from the blank were mostly more negative than the measured ones.", "threshold_shift_of_all_cells_V": {"mean": 0.027, "standard_error": 0.071, "cells": 127, "mean_from_the_stack_with_no_layer": 0.244}, "r2SCAN": {"vacuum_step_hafnia_less_silica_eV": -1.385, "slab_gap_eV": 3.561, "highest_filled_state_shares": {"O": 0.94, "Si": 0.0, "Hf": 0.05, "Al": 0.0, "Ti": 0.0}, "lowest_empty_state_shares": {"O": 0.19, "Si": 0.01, "Hf": 0.04, "Al": 0.0, "Ti": 0.76}, "threshold_shift_V": -0.213, "largest_force_left_eV_per_angstrom": 0.093, "dopants": {"Al": {"effective_coordination_number": 3.77, "oxygen_bond_angstrom": 1.769, "share_of_its_oxygens_on_Si": 0.62, "share_of_its_oxygens_on_Hf": 0.25}, "Ti": {"effective_coordination_number": 4.42, "oxygen_bond_angstrom": 1.887, "share_of_its_oxygens_on_Si": 0.4, "share_of_its_oxygens_on_Hf": 0.7}}, "Si_O_Si_bridges": 41, "oxygens_on_one_Si": 14, "O_O_bonds": 0}, "structure_from_the_learned_potentials": {"cell_angstrom": [10.5, 10.5, 28.0], "elements": "O O Si O O Si O Si Si O O O Si O O O O O O O O O O Si O O O O O Si Si O Si Si O O O O Si O O O O Si Si O Si Si Si O O Si Si O Si O O O Si O O O Si O Si O O Si O O O Si O O Hf O O O Hf O Hf O O O O O O Hf O O Hf O O O O O Hf O Hf O Hf O Hf O Hf Hf O Hf Hf Hf O Hf O O Hf O O Hf O Hf O Hf O O O O O O O O Hf Hf O Hf O O O O Hf O Hf O O O O O O Al O Ti O O Al O Ti", "tags": "10111001000001111011110001100110010111100010001010000010110100100001101012122121121112211211112112221122221222212121212211221221111211122221121211111111111", "positions_angstrom": [[6.975, 7.111, 11.665], [4.267, 9.809, 8.934], [1.617, 0.117, 11.53], [2.724, 0.92, 15.338], [8.88, 5.683, 12.951], [1.011, 0.326, 6.887], [6.202, 9.382, 7.014], [6.778, 1.295, 12.833], [4.406, 6.244, 7.356], [1.91, 1.123, 5.785], [3.037, 5.492, 7.746], [6.726, 3.792, 5.326], [10.164, 8.204, 6.774], [1.172, 6.529, 10.056], [5.283, 0.793, 13.114], [8.424, 9.268, 11.385], [8.832, 3.552, 11.453], [7.624, 4.59, 7.744], [2.03, 9.264, 10.638], [2.993, 2.987, 13.238], [2.222, 0.196, 13.031], [10.479, 0.353, 11.655], [8.337, 10.475, 8.004], [10.288, 6.881, 9.316], [7.386, 8.302, 9.053], [1.829, 4.027, 9.481], [7.089, 2.659, 13.566], [5.408, 3.419, 7.608], [9.9, 5.67, 8.31], [9.336, 9.999, 12.493], [7.418, 6.419, 13.11], [10.489, 1.35, 7.592], [3.357, 1.663, 6.312], [1.733, 5.147, 10.637], [8.288, 2.269, 6.672], [0.695, 4.597, 11.896], [10.061, 1.001, 15.246], [3.0, 5.286, 11.594], [7.888, 7.948, 10.595], [9.252, 4.658, 5.822], [2.946, 2.609, 7.593], [0.332, 9.541, 6.161], [2.463, 1.047, 10.43], [2.288, 4.052, 7.922], [7.985, 3.82, 6.354], [8.599, 2.178, 9.308], [7.782, 2.766, 10.54], [4.647, 9.438, 7.393], [2.756, 10.205, 9.474], [0.233, 6.815, 6.139], [1.908, 10.267, 8.111], [6.268, 4.406, 8.597], [8.918, 1.454, 7.911], [4.84, 5.424, 5.99], [1.679, 5.082, 15.92], [10.433, 8.205, 8.388], [7.542, 7.663, 14.18], [6.593, 3.777, 10.039], [7.622, 9.087, 7.668], [9.164, 6.981, 10.429], [4.16, 0.255, 6.54], [5.475, 5.844, 8.564], [9.675, 4.318, 12.587], [4.175, 7.852, 7.146], [10.364, 5.351, 6.778], [8.543, 8.26, 6.615], [1.026, 4.237, 6.92], [7.668, 7.762, 15.793], [6.279, 7.479, 16.649], [4.233, 2.712, 5.396], [7.127, 1.471, 11.267], [5.255, 3.833, 6.011], [8.117, 4.684, 18.467], [6.739, 0.794, 22.614], [1.218, 2.696, 18.426], [6.742, 4.294, 22.624], [1.488, 0.792, 22.614], [8.209, 0.679, 18.85], [2.783, 9.534, 22.245], [0.383, 7.604, 18.996], [6.575, 6.012, 18.341], [9.509, 2.542, 20.854], [5.691, 2.241, 17.843], [1.808, 5.433, 14.386], [8.382, 4.08, 15.759], [9.18, 7.794, 22.666], [6.787, 6.04, 20.662], [7.779, 2.442, 18.105], [5.363, 4.612, 19.116], [6.784, 9.544, 20.656], [2.014, 5.985, 18.633], [5.794, 10.12, 17.962], [10.178, 9.307, 13.673], [2.925, 7.694, 18.227], [6.788, 2.55, 20.66], [5.573, 7.726, 19.055], [6.52, 3.854, 15.035], [1.536, 6.038, 20.662], [2.786, 2.538, 22.248], [6.74, 7.795, 22.615], [7.442, 9.402, 18.669], [0.802, 6.078, 16.901], [8.035, 9.54, 22.24], [4.256, 9.536, 20.854], [0.122, 0.792, 21.14], [8.036, 2.54, 22.244], [8.075, 9.319, 16.223], [8.036, 6.041, 22.247], [2.784, 6.036, 22.249], [0.121, 7.791, 21.141], [3.929, 7.788, 22.672], [4.408, 0.894, 16.802], [3.934, 4.286, 22.674], [0.728, 0.754, 18.96], [5.37, 7.788, 21.144], [1.034, 9.298, 16.509], [4.258, 6.038, 20.861], [1.089, 10.291, 14.857], [1.487, 7.788, 22.617], [0.124, 4.291, 21.144], [5.846, 4.854, 16.703], [1.526, 9.422, 18.423], [9.18, 0.788, 22.665], [9.507, 9.542, 20.849], [2.786, 4.198, 18.985], [3.928, 0.783, 22.667], [1.538, 2.548, 20.661], [1.03, 3.602, 16.227], [0.29, 4.585, 18.998], [2.988, 2.196, 17.569], [4.579, 8.545, 17.384], [5.375, 4.29, 21.148], [3.318, 10.156, 18.064], [4.303, 3.798, 17.643], [9.776, 2.572, 17.592], [4.26, 2.54, 20.861], [1.534, 9.539, 20.658], [9.183, 4.289, 22.668], [5.369, 0.788, 21.142], [8.176, 7.488, 18.747], [9.547, 6.135, 18.089], [1.491, 4.291, 22.622], [10.088, 3.42, 13.851], [9.508, 6.041, 20.858], [4.581, 9.652, 15.77], [6.382, 5.357, 13.743], [7.713, 1.685, 16.16], [2.282, 4.544, 13.003], [8.721, 6.689, 16.352], [9.749, 2.941, 15.674], [3.108, 5.245, 16.698], [8.072, 0.279, 13.441], [8.408, 0.313, 15.33], [4.805, 2.493, 15.321], [3.727, 1.554, 13.908]]}, "structure_after_r2SCAN": {"cell_angstrom": [10.5, 10.5, 28.0], "elements": "O O Si O O Si O Si Si O O O Si O O O O O O O O O O Si O O O O O Si Si O Si Si O O O O Si O O O O Si Si O Si Si Si O O Si Si O Si O O O Si O O O Si O Si O O Si O O O Si O O Hf O O O Hf O Hf O O O O O O Hf O O Hf O O O O O Hf O Hf O Hf O Hf O Hf Hf O Hf Hf Hf O Hf O O Hf O O Hf O Hf O Hf O O O O O O O O Hf Hf O Hf O O O O Hf O Hf O O O O O O Al O Ti O O Al O Ti", "tags": "10111001000001111011110001100110010111100010001010000010110100100001101012122121121112211211112112221122221222212121212211221221111211122221121211111111111", "positions_angstrom": [[6.979, 7.149, 11.637], [4.267, 9.809, 8.934], [1.632, 0.157, 11.502], [2.751, 1.02, 15.297], [8.909, 5.736, 12.918], [1.011, 0.326, 6.887], [6.202, 9.382, 7.014], [6.805, 1.35, 12.81], [4.406, 6.244, 7.356], [1.91, 1.123, 5.785], [3.037, 5.492, 7.746], [6.726, 3.792, 5.326], [10.164, 8.204, 6.774], [1.197, 6.552, 10.01], [5.316, 0.84, 13.088], [8.455, 9.3, 11.364], [8.852, 3.598, 11.419], [7.624, 4.59, 7.744], [2.029, 9.287, 10.632], [2.988, 3.03, 13.186], [2.258, 0.24, 12.99], [10.497, 0.412, 11.621], [8.337, 10.475, 8.004], [10.288, 6.881, 9.316], [7.386, 8.302, 9.053], [1.819, 4.024, 9.473], [7.124, 2.73, 13.51], [5.408, 3.419, 7.608], [9.9, 5.67, 8.31], [9.36, 10.052, 12.464], [7.451, 6.482, 13.077], [10.489, 1.35, 7.592], [3.357, 1.663, 6.312], [1.752, 5.174, 10.599], [8.288, 2.269, 6.672], [0.711, 4.658, 11.857], [10.131, 1.099, 15.205], [3.032, 5.307, 11.532], [7.907, 7.977, 10.586], [9.252, 4.658, 5.822], [2.946, 2.609, 7.593], [0.332, 9.541, 6.161], [2.486, 1.07, 10.399], [2.288, 4.052, 7.922], [7.985, 3.82, 6.354], [8.599, 2.178, 9.308], [7.795, 2.796, 10.53], [4.647, 9.438, 7.393], [2.761, 10.214, 9.467], [0.233, 6.815, 6.139], [1.908, 10.267, 8.111], [6.268, 4.406, 8.597], [8.918, 1.454, 7.911], [4.84, 5.424, 5.99], [1.741, 5.196, 15.847], [10.433, 8.205, 8.388], [7.603, 7.754, 14.107], [6.595, 3.794, 10.04], [7.622, 9.087, 7.668], [9.182, 7.003, 10.436], [4.16, 0.255, 6.54], [5.475, 5.844, 8.564], [9.698, 4.371, 12.546], [4.175, 7.852, 7.146], [10.364, 5.351, 6.778], [8.543, 8.26, 6.615], [1.026, 4.237, 6.92], [7.746, 7.883, 15.714], [6.359, 7.613, 16.563], [4.233, 2.712, 5.396], [7.142, 1.497, 11.242], [5.255, 3.833, 6.011], [8.195, 4.821, 18.387], [6.838, 0.938, 22.525], [1.308, 2.826, 18.342], [6.842, 4.437, 22.535], [1.587, 0.936, 22.526], [8.271, 0.794, 18.772], [2.883, 9.678, 22.157], [0.482, 7.73, 18.91], [6.66, 6.142, 18.247], [9.609, 2.686, 20.766], [5.788, 2.382, 17.773], [1.867, 5.531, 14.307], [8.448, 4.204, 15.69], [9.28, 7.938, 22.578], [6.887, 6.184, 20.573], [7.856, 2.573, 18.082], [5.453, 4.761, 19.038], [6.883, 9.687, 20.568], [2.102, 6.116, 18.551], [5.862, 10.255, 17.882], [10.211, 9.376, 13.644], [3.019, 7.818, 18.16], [6.888, 2.694, 20.571], [5.687, 7.891, 18.962], [6.573, 3.927, 14.993], [1.635, 6.182, 20.573], [2.885, 2.681, 22.159], [6.839, 7.939, 22.527], [7.504, 9.512, 18.581], [0.879, 6.211, 16.808], [8.135, 9.684, 22.152], [4.355, 9.68, 20.766], [0.221, 0.935, 21.052], [8.136, 2.684, 22.156], [8.146, 9.439, 16.151], [8.136, 6.184, 22.158], [2.884, 6.179, 22.161], [0.22, 7.934, 21.052], [4.029, 7.932, 22.584], [4.499, 1.018, 16.749], [4.033, 4.43, 22.585], [0.825, 0.89, 18.868], [5.47, 7.932, 21.056], [1.094, 9.396, 16.461], [4.358, 6.182, 20.773], [1.134, 10.368, 14.806], [1.587, 7.931, 22.528], [0.224, 4.435, 21.056], [5.907, 4.979, 16.619], [1.62, 9.546, 18.358], [9.28, 0.932, 22.577], [9.607, 9.686, 20.76], [2.875, 4.334, 18.925], [4.028, 0.926, 22.579], [1.638, 2.691, 20.572], [1.091, 3.721, 16.168], [0.383, 4.723, 18.91], [3.082, 2.323, 17.513], [4.656, 8.672, 17.287], [5.474, 4.434, 21.06], [3.4, 10.268, 17.976], [4.382, 3.931, 17.586], [9.845, 2.698, 17.538], [4.36, 2.684, 20.772], [1.634, 9.682, 20.57], [9.283, 4.433, 22.579], [5.469, 0.932, 21.054], [8.268, 7.616, 18.669], [9.637, 6.269, 18.011], [1.591, 4.434, 22.534], [10.134, 3.471, 13.795], [9.608, 6.184, 20.769], [4.672, 9.802, 15.689], [6.414, 5.431, 13.713], [7.802, 1.833, 16.095], [2.307, 4.596, 12.947], [8.79, 6.81, 16.281], [9.794, 3.047, 15.629], [3.172, 5.348, 16.617], [8.114, 0.354, 13.41], [8.476, 0.438, 15.282], [4.863, 2.574, 15.243], [3.754, 1.617, 13.87]]}, "run_times": ["melt and quench of 2 cells with the learned potential PET-MAD, 64 runs (155 atoms): 1,878 to 4,129 s each on 4 vCPUs (AMD EPYC, Intel Xeon).", "r²SCAN relaxation, 128 runs (155 atoms): 105 to 705 s each on 16 vCPUs (AMD EPYC, Intel Xeon).", "HSE06 single point, 4 runs (155 atoms): 358 to 824 s each on 16 vCPUs (AMD EPYC, Intel Xeon)."]}